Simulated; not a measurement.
{"formula": "Sr2LaAgSe4", "space_group": "P2/m", "property": "relaxed structure and formation energy", "method": {"name": "r²SCAN+rVV10", "program": "dft"}, "notes": ["A learned potential took the relaxation's first steps, and DFT finished it. No distortion of lower symmetry was looked for, except any that an order of spins or orbitals brings, so the crystal may be unstable against one.", "The hull is built from a list of measured and predicted phases of these elements, in the same method. Most of those were relaxed by a learned potential and then loosely by DFT, which in a few left the potential's cell as it was.", "In our tests the cohesive energies of 22 transition metals missed by 0.4 eV per atom on average, and a compound carries its elements' errors in proportion.", "A label such as Sr1 counts that element's sites, in the structure's order.", "Our list of phases has no other structure of this formula, so none was compared.", "r²SCAN+rVV10 puts Cu's and Ag's filled d levels too high, so such a compound's gap is typically 0.6 to 1.1 eV too narrow, and can close."], "structure": {"cell": {"a": 7.376, "b": 4.361, "c": 7.502, "beta": 109.86}, "sites": [["Ag", "1a", 0, 0, 0], ["Sr", "1f", 0, 0.5, 0.5], ["Sr", "1g", 0.5, 0, 0.5], ["La", "1e", 0.5, 0.5, 0], ["Se", "2m", 0.2544, 0, 0.7573], ["Se", "2n", 0.2452, 0.5, 0.2365]], "relaxed_in": "r²SCAN+rVV10", "before_relaxation": {"source": "a calculated one from the Alexandria database", "space_group": "P2/m", "cell": {"a": 7.466, "b": 4.394, "c": 7.565, "beta": 110.03}, "sites": [["Ag", "1a", 0, 0, 0], ["Sr", "1f", 0, 0.5, 0.5], ["Sr", "1g", 0.5, 0, 0.5], ["La", "1e", 0.5, 0.5, 0], ["Se", "2m", 0.2574, 0, 0.7571], ["Se", "2n", 0.2455, 0.5, 0.2348]]}}, "values": {"formation_energy_eV_per_atom": -1.871, "energy_above_hull_meV_per_atom": 89, "cohesive_energy_eV_per_atom": 4.63, "band_gap_eV": 1.24, "gap_is_direct": false, "least_direct_gap_eV": 1.69, "density_g_per_cm3": 5.4, "volume_Å3_per_atom": 28.37, "magnetic_order": "none", "dimensions_of_bonding": 3, "is_polar": false, "nearest_neighbours_Å": {"La–Se": 2.99, "Ag–Se": 3.0, "Sr–Se": 3.06}, "neighbours": {"Ag": "6 Se (4 at 3.00 and 2 at 3.03 Å) [AgSe₆ octahedron, angles 87 to 93°]", "Sr1": "6 Se (4 at 3.09 and 2 at 3.10 Å) [SrSe₆ octahedron]", "Sr2": "6 Se (2 at 3.06 and 4 at 3.11 Å) [SrSe₆ octahedron]", "La": "6 Se (2 at 2.99 and 4 at 3.02 Å) [LaSe₆ octahedron]", "Se1": "2 La at 3.02 Å, 1 Ag at 3.03 Å and 3 Sr (1 at 3.06 and 2 at 3.09 Å)", "Se2": "1 La at 2.99 Å, 2 Ag at 3.00 Å and 3 Sr (1 at 3.10 and 2 at 3.11 Å)"}, "lowest_mixture_of_other_formulas": [{"formula": "SrLa2Se4", "space_group": "I-42d", "share_of_atoms": 0.438, "formation_energy_eV_per_atom": -2.382, "structure_is_from": "the Materials Project"}, {"formula": "SrSe", "space_group": "Fm-3m", "share_of_atoms": 0.375, "formation_energy_eV_per_atom": -2.388, "structure_is_from": "the Materials Project"}, {"formula": "Ag2Se", "space_group": "P2_12_12_1", "share_of_atoms": 0.188, "formation_energy_eV_per_atom": -0.125, "structure_is_from": "the Materials Project"}], "energy_above_that_mixture_meV_per_atom": 89}, "notes_on_the_results": {"notes": ["Through its 6 Se, Ag shares edges with 2 Ag, 6 Sr and 4 La, and corners with 6 Sr. Through its 6 Se, Sr1 shares edges with 4 Ag, 6 Sr and 2 La, and corners with 6 La. Through its 6 Se, Sr2 shares edges with 2 Ag, 6 Sr and 4 La, and corners with 6 Ag. Through its 6 Se, La shares edges with 4 Ag, 6 Sr and 2 La, and corners with 6 Sr.", "The formation energy is relative to fcc Ag, fcc Sr (ferromagnetic in r²SCAN+rVV10, unlike the real metal; the moments lower that metal by about 8 meV per Sr atom), double hcp La and trigonal Se.", "No moments survive from a start with parallel spins.", "The band gap is indirect, from the zone-boundary point k = (0.5, 0, 0) to Γ. The least direct gap lies at a point near k = (0.11, 0.04, −0.18). Here k is in the reciprocal axes of the conventional cell."], "on_the_method": {"known_error": "On compounds with a large volume per atom in our tests, it missed measured formation enthalpies by 0.06 eV per atom and volumes by 1.7% on average. Its competing phases and elements may have used any of our builds. Put on one zero, their energies agreed within 0.13 meV per atom in nine of ten, but about one magnetic run in fifty ended in another state."}}, "run_times": {"relaxation_and_ground_state": ["The learned potential PET-MAD, first guess at the structure, which DFT may not use (8 atoms): 18 s on 4 vCPUs (AMD EPYC).", "r²SCAN+rVV10 single point, 2 runs (8 atoms): 12 s (48 k-points, spin-polarised) and 17 s (168 k-points) on 4 vCPUs (AMD EPYC).", "r²SCAN+rVV10 relaxation (8 atoms, 48 k-points, 5 steps): 20 s on 4 vCPUs (AMD EPYC).", "r²SCAN+rVV10 single point with band energies, 2 runs (8 atoms, 48 k-points): 9 s (bands at 109 k-points) and 9 s (bands at 71 k-points) on 16 vCPUs (AMD EPYC).", "r²SCAN+rVV10 single point with band energies (8 atoms, 48 k-points, bands at 27 k-points): 12 s on 4 vCPUs (AMD EPYC).", "Together these used 10 vCPU-minutes."]}}